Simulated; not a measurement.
{"formula": "SrLaGaO4", "space_group": "I4mm", "property": "band gap under pressure", "method": {"name": "r²SCAN, from cells of slightly less and more volume with the shape and atoms relaxed, at 0 K", "program": "dft", "known_error": "In our tests of r²SCAN on nine mostly stiff crystals without moments, the gap's dE/d ln V was on average 1.0 eV from the measured one and its dE/dP 7 meV per GPa, though a soft crystal's error per GPa can be many times that."}, "notes": ["The remaining notes are on the crystal's structure and ground state.", "The gap in r²SCAN is typically 20 to 30% too narrow, by our tests."], "caution": "Some of these results are doubtful; see the notes after them.", "values": {"gap_slope_with_pressure_meV_per_GPa": -4.5, "gap_slope_with_log_volume_eV": 0.7, "least_direct_gap_slope_with_log_volume_eV": 0.12, "hydrostatic_bulk_modulus_GPa": 155}, "structure": {"cell": {"a": 3.849, "c": 12.575}, "sites": [["Sr", "2a", 0, 0, 0], ["La", "2a", 0, 0, 0.2836], ["Ga", "2a", 0, 0, 0.6353], ["O", "2a", 0, 0, 0.4739], ["O", "2a", 0, 0, 0.8068], ["O", "4b", 0, 0.5, 0.147]], "relaxed_in": "r²SCAN", "starting_structure": "a calculated one from the Materials Project"}, "ground_state": {"method": "r²SCAN", "program": "dft", "energy_above_hull_meV_per_atom": 0, "band_gap_eV": 3.75, "magnetic_order": "none"}, "notes_on_the_results": {"notes": ["With 2% less and more volume (steps of 0.02 in ln V), and the shape and atoms relaxed, the pressure changes by +3.24 and −2.96 GPa, which is a bulk modulus of 155 GPa. Each 1% of volume changes a by 0.36% and c by 0.28%.", "The r²SCAN gap changes by −16 meV when squeezed and by +12 meV when stretched, so dE/d ln V is 0.70 eV and dE/dP is −4.5 meV per GPa.", "The least direct gap changes by −4 meV when squeezed and by +1 meV when stretched, so its dE/d ln V is 0.12 eV and its dE/dP is −0.8 meV per GPa. The two sides differ, so that slope is rough.", "A slope of under 1 eV in the volume is within the method's error, so even its sign is unsure."]}, "run_times": {"this_property": ["r²SCAN relaxation in a fixed cell, 5 runs (7 atoms, 400 k-points): from 14 s (2 steps) to 28 s (5 steps) on 4 vCPUs (AMD EPYC), summing to 1.8 min.", "r²SCAN single point with band energies, 3 runs (7 atoms, 100 k-points, bands at 51 k-points): 9 s each on 4 vCPUs (AMD EPYC), summing to 27 s.", "Together these used 8.9 vCPU-minutes."]}}